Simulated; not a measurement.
{"formula": "LiNpCl6", "space_group": "R-3", "property": "refractive index and optical absorption", "method": {"name": "r²SCAN+rVV10 by independent particles, moved to HSE06's gap, without excitons, local fields, phonons or spin–orbit coupling", "program": "dft", "known_error": "In our test on PbTe, whose gap spin–orbit coupling nearly closes, this method falsely made it a solar cell of 28% efficiency."}, "notes": ["Spin–orbit coupling, which is left out, splits a partly filled f shell, and may change the gap and this spectrum markedly.", "The onsets share the error of HSE06's gap. We have no test on such magnets, and in our tests on four magnetic dioxides of actinides HSE06 missed the measured gap by 0.3 eV on average.", "Coordinates of k are in the reciprocal axes of the conventional cell.", "The remaining notes are on the crystal's structure and ground state.", "A partly filled 5f shell has several states in r²SCAN, and a calculation can end in one that is up to 0.1 eV per atom above the lowest, with another gap and another ranking of the magnetic orders.", "The ground state's moments on neptunium are the spins alone, without the orbital moments that spin–orbit coupling brings. The real moments on neptunium, and their order, may be quite different, or they may vanish.", "r²SCAN puts the filled 5f levels of neptunium too high and the empty ones too low, so the real gap may be much wider than r²SCAN's, as it was by 1.5 to 2 eV in our tests of three dioxides.", "The ground state's two gaps alone don't show whether spin–orbit coupling has inverted the bands.", "With spin–orbit coupling a gap in r²SCAN+rVV10 is usually too narrow, unless the bands are inverted, so it needn't be nearer the real one than the gap without.", "r²SCAN+rVV10 can choose the wrong magnetic order, or give one to a crystal that really has none."], "caution": "Some of these results are doubtful; see the notes after them.", "structure": {"cell": {"a": 6.283, "c": 17.631}, "sites": [["Li", "3a", 0, 0, 0], ["Np", "3b", 0, 0, 0.5], ["Cl", "18f", 0.007, 0.3428, 0.2504]], "relaxed_in": "r²SCAN+rVV10", "starting_structure": "a calculated one from the Open Quantum Materials Database"}, "values": {"refractive_index_at_long_wavelengths": 1.96, "electronic_permittivity": 3.83, "refractive_index_at_589_nm": 2.05, "refractive_index_at_589_nm_by_polarisation": {"across c": 2.05, "along c": 2.06}, "birefringence_at_long_wavelengths": 0.006, "birefringence_at_589_nm": 0.01, "abbe_number": null, "onset_of_direct_absorption_at_1_per_μm_eV": 2.6, "onset_above_band_gap_eV": 0.04, "onset_of_direct_absorption_at_10_per_μm_eV": 3.54, "direct_absorption_at_589_nm_per_μm": 0, "efficiency_of_an_ideal_solar_cell_0.5_μm_thick_by_direct_absorption_percent": 7.8}, "ground_state": {"method": "r²SCAN+rVV10", "program": "dft", "energy_above_hull_meV_per_atom": 19, "magnetic_order": "ferromagnetic", "kind_of_order_is_decided_in_this_method": false}, "notes_on_the_results": {"notes": ["Spin–orbit coupling takes much of r²SCAN+rVV10's gap, so this spectrum, which lacks it, may be far from the real one.", "Every transition is moved up by 1.56 eV, which makes the least direct gap 2.59 eV, as in HSE06. The band gap in HSE06 is 2.55 eV, and without phonons nothing is absorbed between the two.", "The transition across r²SCAN+rVV10's least direct gap, at a point near k = (0.39, 0.21, 0.52), is forbidden or nearly so: its Kane energy 2|p|²/m is under 0.01 eV. No transition at that point up to 3.0 eV higher has a mean Kane energy of 1 eV.", "The polarisations' onsets lie close together: their spread, from where one reaches 1 per μm to where all do, is 0.01 eV.", "Up to 10 eV, the mean ε₂, smoothed by 0.1 eV, has 6 peaks, of which the lowest in energy and the most prominent are 3.4 at 3.8 eV, 2.9 at 4.3 eV, 3.1 at 6.1 eV and 3.4 at 8.7 eV.", "The mean index rises by 0.1207 from 656 to 486 nm, for an Abbe number of 8.7, which doesn't count, since the crystal absorbs at or near those wavelengths.", "Sunlight (AM1.5G) offers 5.6 mA/cm² above the band gap of 2.55 eV, of which a film 500 nm thick on a mirror, with no reflection at its front, absorbs 3.8. With only the radiative loss of a perfect absorber with that gap, a film's efficiency would be 7.8%. That is as uncertain as the absorption near the edge.", "The shift exceeds the gap that it corrects, so the strength of the absorption near the edge is uncertain. Where that absorption is strong, the index is uncertain too, even at long wavelengths. In a magnet one shift for all transitions is crude, and those within an ion's own shell, which colour many such crystals, are missing. With Np, spin–orbit coupling could lower the edge by anything from almost nothing to about 1.2 eV, and no value from this spectrum is corrected for that. If p, d or f levels of Np form a band edge, spin–orbit coupling mixes them, which can brighten a weak or forbidden transition, though not one that parity forbids. r²SCAN+rVV10 misplaces the f levels of Np, so the transitions from or to them are unreliable.", "The remaining notes are on the crystal's structure and ground state.", "The magnetic order is undecided, since the lowest states are too close to rank with confidence.", "The gap depends on the order: in r²SCAN+rVV10 and on the same k-points, another state, with opposed spins and no net moment, has a gap that is 0.05 eV wider."]}, "run_times": {"this_property": ["HSE06 single point with band energies, 2 runs (8 atoms, 50 k-points, bands at 5 k-points, spin-polarised): 2.3 to 6.7 min each on 16 vCPUs (Intel Xeon).", "PBEsol+U single point, 2 runs (8 atoms, 16 k-points, spin-polarised): 7 to 9 s each on 4 vCPUs (Intel Xeon).", "PBEsol+U search for the lowest filling of the orbitals (8 atoms, 16 k-points, spin-polarised, light settings): 2.5 min on 4 vCPUs (Intel Xeon).", "r²SCAN+rVV10 single point with independent-particle optics, 2 runs (8 atoms, 6×6×6 k-mesh, spin-polarised): 60 s (1 k-point for the optics, 25 empty bands) and 2.5 min (50 empty bands, k·p interpolation between the k-points) on 16 vCPUs (Intel Xeon).", "Together these used 3.5 vCPU-hours."]}}